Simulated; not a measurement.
{"what": "Modifying a surface, as before an etch: added HBr, on bare tetragonal SrTiO₃(001), TiO₂-ended", "coverage": "3 HBr molecules in the cell, which is 2.5 per nm², or 3/4 for each (1×1) cell of the unreconstructed face (a tetragonal cell, with twice the cubic one's area)", "series": "The coverage changes, through 1, 3, 6, 9 and 12 in the cell.", "method": "Plane-wave PAW DFT in our DFT code, with a smooth cutoff centred on 570 eV, a Γ-centred 2×2 mesh, a dipole correction, and Gaussian smearing of 0.02 eV, extrapolated to zero. Slabs and gases were relaxed in r²SCAN+rVV10. RPBE, rev-vdW-DF2 and HSE06 are single points on the r²SCAN+rVV10 structures and lattice, and of those only rev-vdW-DF2 has dispersion. The cell keeps the untreated lattice, so a modified layer can be strained. Energies have no zero-point, thermal or spin–orbit terms, and none is a barrier. Each slab's energy had a search for lower electronic states, spin-polarised ones included (a lighter one in HSE06). Each gas is the lowest of a few shapes, in each functional's own lowest spin, which needn't be the measured ground state.", "starting_surface": "Sr₁₆Ti₂₄O₆₄, over 121.1 Å². The slab was cut from the bulk crystal, with 5 planes, of which the lowest 2 are held. Its back is bare and relaxed. This slab is the plain cut of the crystal's low-temperature form, and leaves out any reconstruction of the real face.", "search": "Basin hopping with short anneals, on the learned potentials PET-MAD-XS and PET-MAD-S (1.6), which have no spin, tried 4,889 structures, with the added atoms on the surface, in its bonds and beneath it. From the lowest, 400 more were tried on another learned potential. The lowest structures at a lower coverage (repeated at other sites) and with other added elements were also tried here, first on a learned potential. The surface's own atoms could move, but none was added or lost. A structure didn't count if a molecule had come off (but for a hydride that hydrogen bonds hold), if two like added atoms had bonded, if one lay among the held atoms, or if it stood over 6 Å above the starting top. DFT calculated 20 of them and relaxed 19, with PET-MAD-S choosing the optimiser's steps. The lowest in this cell needn't be the real surface's form, nor one that it can reach.", "known_errors": "This surface's values haven't been checked against measurements. On elemental metals, r²SCAN+rVV10 overbound 14 measured adatoms by a mean 12% of their bonds (0.41 eV), and RPBE erred by 5%. Against nine measured enthalpies of reactions among main-group gases, the bare electronic energies were off by a mean 2% (0.16 eV) in r²SCAN+rVV10, 8% in RPBE, 5% in rev-vdW-DF2 and 2% in HSE06. Against four of tungsten's fluorides, which also lack spin–orbit coupling, r²SCAN+rVV10 overbound by a mean 7% (0.9 eV). Removal energies haven't been checked against measurements, and aren't etch rates. They can jump by several eV between coverages, with how well the hole heals. Of about 1,600 whose remaining atoms another calculation also reached, a fifth were over 10% lower with the rest in its lowest known form. RPBE's removal energies can be far below the others'. In one test each on Si, TiN and HfO₂, relaxing the slabs in RPBE at its own volume raised them by 1, 5 and 19% (up to 0.65 eV), which closed under a fifth of that difference. A second search, twice as hard and from another seed, ended over 0.05 eV a cell above or below the first in 3 of 78 plain overlayers, and in 33 of 76 rebuilt layers. Those 33 differed by a median 3% of the mean reaction energy (0.04 eV), and four by over 10%. On the same structures and one k-point, VASP differed from our DFT code by a mean 0.7% in both 173 reaction energies (0.01 eV) and 100 removal energies (0.03 eV). Lower structures can still have been missed. A rebuilt layer's shift of levels depends on the structure that its search ended in, which all the methods share. In 76 such layers a second search moved it by a mean 22% (0.24 eV) in r²SCAN+rVV10, and by up to 2 eV, with a change of sign. It moved 78 plain overlayers' shifts by a mean 4%, and seven of those by 0.05 to 0.5 eV.", "lowest_structure_in_r²SCAN+rVV10": "Back bonds broken in the cell: 4. Added atoms that lie beneath a neighbour, other than H on N, O or a halogen: 0. Still whole: 0 of the 3 HBr. New bonds among the surface's own atoms: 1 Ti–O. Formed, and still on the surface: 1 H₂O (1 bonded to an atom of the surface).", "reaction_energies_eV (negative is downhill)": [{"reaction": "HBr(g) → HBr(surface, split or whole)", "mean_from_the_starting_surface": {"r²SCAN+rVV10": -1.91, "RPBE": -1.22, "rev-vdW-DF2": -1.69, "HSE06": -1.67}, "methods_on_its_sign": "they agree", "mean_from_1_to_3_in_the_cell": {"r²SCAN+rVV10": -1.86, "RPBE": -1.12, "rev-vdW-DF2": -1.64, "HSE06": -1.61}}], "taking_off_an_atom": {"about": "The energy to take one atom of the surface into the gas, alone or with ligands from within 5 Å. PET-MAD-S ranked up to 12 unlike atoms that have enough within that reach, mostly with only their own and the nearest others, and DFT relaxed what the easiest of those left behind. That had no further search, so each value is an upper bound on its reaction's energy in this cell. A lone atom was taken from a modified site. Bonds and moves are net changes, since a like atom can drop into the hole. Only these products were tried.", "from_this_surface": [{"leaves_as": "H₂O(g)", "its_unpaired_electrons_in_r²SCAN+rVV10": 0, "energy_eV": {"r²SCAN+rVV10": 1.71, "RPBE": 0.97, "rev-vdW-DF2": 1.52, "HSE06": 1.44}, "methods_on_the_sign": "they agree", "bonds_cut": {"Ti–O": 1}, "its_ligands": "It had 2 of its 2 ligands already.", "atoms_tried": 8, "largest_move_of_the_rest_Å": 0.32}]}, "the_modified_layer": {"about": "All in r²SCAN+rVV10, as means over each group. For the surface's own atoms, two numbers are the values before and after the modification. Bonds are judged by distance. A back bond joins two of the starting surface's atoms, other than H and terminal groups, and counts as broken once it's 25% longer or another atom has gone into it. ICOHP (more negative for a stronger covalent bond, and not a bond energy) and the bond order ICOBI come from our DFT code's own, still provisional projection, and compare only between bonds of the same elements. Bader's charges are left out where their basins are in doubt. Löwdin's depend on the projection, and show only trends. An H on an anion can lie near enough to Sr to count as bonded to it, here and in the removals, which is only a contact.", "added_atoms": [{"atoms": "2 Br, bonded to 1 Ti", "height_over_those_Å": 2.46, "Bader_charge_e": -0.61, "Löwdin_charge_e": -0.39, "Br–Ti": {"length_Å": 2.473, "ICOHP_eV": -3.55, "ICOBI": 0.75}}, {"atoms": "1 Br, bonded to 2 Ti", "height_over_those_Å": 1.59, "Bader_charge_e": -0.65, "Löwdin_charge_e": -0.37, "Br–Ti": {"length_Å": 2.663, "ICOHP_eV": -2.33, "ICOBI": 0.42}}, {"atoms": "3 H, bonded to 1 O", "height_over_those_Å": 0.33, "Bader_charge_e": 0.61, "Löwdin_charge_e": 0.4, "H–O": {"length_Å": 0.979, "ICOHP_eV": -9.0, "ICOBI": 0.74}}], "lowest_and_highest_added_atom_over_the_starting_top_Å": [0.8, 2.58], "mean_distance_to_the_nearest_like_added_atom_Å": {"Br": 4.53, "H": 2.68}, "the_surface's_atoms": [{"atoms": "1 O, bonded to 1 H of the added atoms", "rise_Å": 0.28, "Bader_charge_e": [-1.25, -1.29], "change_of_Löwdin_charge_e": 0.02, "back_bonds_an_atom": {"before": 4.0, "kept": 4.0}, "kept_back_bonds": {"to": "Sr, Ti", "length_Å": [2.311, 2.533], "ICOHP_eV": [-2.66, -1.55], "ICOBI": [0.411, 0.208]}}, {"atoms": "1 lifted O, bonded to 2 H of the added atoms", "rise_Å": 2.02, "Bader_charge_e": [-1.25, -1.22], "change_of_Löwdin_charge_e": 0.21, "back_bonds_an_atom": {"before": 4.0, "kept": 0.0, "broken": 4.0, "new": {"Ti": 1.0}}}, {"atoms": "4 Ti, bonded to 1 Br of the added atoms", "rise_Å": 0.11, "Bader_charge_e": [2.29, 2.24], "change_of_Löwdin_charge_e": -0.07, "back_bonds_an_atom": {"before": 5.0, "kept": 4.5, "broken": 0.5}, "kept_back_bonds": {"to": "O", "length_Å": [1.927, 1.949], "ICOHP_eV": [-4.85, -4.76], "ICOBI": [0.779, 0.758]}}], "broken_back_bonds_in_the_cell": 4}, "levels_eV": {"about": "The edges are the highest filled and lowest empty levels on the mesh, from the vacuum over the top face. The whole slab's are often states of its untreated back, so the upper half's take only levels with a third or more of their weight above about the starting slab's middle, and can jump by 1 eV or more as a level crosses that share. They are a thin slab's, which may be surface states, and aren't the bulk's ionisation energy or electron affinity.", "edges": {"r²SCAN+rVV10": {"before": {"whole_slab": [-5.5, -3.78], "upper_half": [-5.5, -3.78]}, "after": {"whole_slab": [-6.59, -4.88], "upper_half": [-7.14, -4.88]}}, "HSE06": {"before": {"whole_slab": [-6.16, -3.3], "upper_half": [-6.16, -3.3]}, "after": {"whole_slab": [-7.31, -4.46], "upper_half": [-7.74, -4.46]}}}, "rise_of_the_vacuum_level_over_the_held_atoms'_potential": {"r²SCAN+rVV10": 1.08, "RPBE": 1.09, "rev-vdW-DF2": 0.96, "HSE06": 1.15}}, "other_structures": {"others_that_r²SCAN+rVV10_relaxed_to_within_0.01_to_0.2_eV_a_cell": 10, "some_with_other_sites_or_bonds (which needn't be the next lowest)": [{"r²SCAN+rVV10_energy_above_this_one_eV_a_cell": 0.07, "added_atoms": "3 Br bonded to 1 Ti; 3 H bonded to 1 O. Broken bonds of the surface's own: 0."}]}, "structure": {"about": "Relaxed in r²SCAN+rVV10, in Cartesian Å, and without its 40 deepest atoms.", "cell": [[11.005, 0.0, 0.0], [0.0, 11.005, 0.0], [0.0, 0.0, 27.0]], "added": ["Br 5.17 10.79 12.36", "Br 0.08 10.76 12.35", "H 3.49 9.24 12.06", "H 1.93 9.21 12.02", "Br 6.76 6.99 11.31", "H 6.14 2.11 10.59"], "others": ["O 2.72 8.68 11.80", "O 6.75 1.57 10.07", "Ti 0.13 10.96 9.90", "Ti 5.44 10.79 9.89", "O 1.32 6.93 9.81", "Ti 2.76 8.11 9.80", "O 1.37 4.19 9.78", "O 6.87 4.22 9.76", "O 4.12 4.11 9.75", "O 1.32 1.43 9.73", "Ti 5.43 5.32 9.73", "O 4.08 6.87 9.73", "O 9.56 6.89 9.72", "O 9.63 4.14 9.72", "O 9.52 1.38 9.72", "Ti 8.43 8.33 9.71", "O 4.06 1.40 9.69", "Ti 8.40 2.77 9.69", "O 6.88 9.68 9.67", "Ti 0.07 5.46 9.67", "Ti 2.74 2.63 9.66", "O 1.35 9.69 9.60", "O 9.63 9.63 9.58", "O 4.13 9.60 9.56", "O 5.61 5.65 7.91", "O 8.07 8.09 7.90", "Sr 8.26 11.00 7.89", "Sr 2.75 10.94 7.89", "Sr 0.06 8.25 7.88", "Sr 0.02 2.69 7.86", "Sr 5.51 2.67 7.86", "Sr 2.75 5.48 7.86", "O 8.18 2.72 7.86", "O 0.05 5.54 7.85", "Sr 8.28 5.47 7.85", "Sr 5.45 8.26 7.84", "O 5.58 0.12 7.84", "O 2.70 2.78 7.83", "O 2.69 8.17 7.83", "O 11.00 0.10 7.80", "O 9.53 9.70 5.99", "O 4.07 4.23 5.97", "Ti 10.99 10.94 5.97", "Ti 5.51 10.95 5.97", "O 4.06 9.72 5.96", "O 9.56 4.22 5.94", "Ti 2.74 8.20 5.92", "O 9.69 6.97 5.92", "O 6.81 4.09 5.91", "O 6.81 9.58 5.91", "Ti 8.24 8.19 5.90", "O 1.30 9.58 5.90", "Ti 5.51 5.46 5.89", "O 4.20 6.96 5.89", "O 4.19 1.48 5.88", "O 1.30 4.09 5.88", "Ti 2.75 2.67 5.87", "Ti 8.26 2.68 5.87", "Ti 0.01 5.44 5.87", "O 9.69 1.48 5.87", "O 1.45 1.34 5.86", "O 1.43 6.82 5.84", "O 6.95 1.35 5.84", "O 6.94 6.83 5.82"]}, "run_times": ["r²SCAN+rVV10 relaxation of the starting surface in our DFT code, with other functionals' single points (104 atoms): 1,175 s on 16 vCPUs (Intel Xeon).", "r²SCAN+rVV10 relaxations of a gas in our DFT code, with other functionals' single points, 2 runs (2 to 3 atoms): 320 to 800 s each on 8 vCPUs (AMD EPYC).", "relaxations with the treatment undone, on the learned potential PET-MAD-S (1.6): 40 s on 16 vCPUs (Intel Xeon 6975P-C).", "HSE06 single points in our DFT code, from r²SCAN+rVV10's states, 2 runs (104 to 110 atoms): 51 to 90 s each on one H100.", "basin hopping on the learned potentials PET-MAD-XS and PET-MAD-S (1.6), 2 runs (110 atoms): 1,527 to 2,187 s each on 16 vCPUs (AMD EPYC, Intel Xeon).", "random changes to structures, with no calculation, 2 runs: 8 to 9 s each on 4 vCPUs (AMD EPYC).", "relaxations with a learned potential, and not DFT, 5 runs (110 atoms): 3 to 22 s each on one shared H100.", "r²SCAN+rVV10 relaxations of a coverage's candidates in our DFT code, with other functionals' single points (110 atoms): 5,612 s on 16 vCPUs (AMD EPYC 9755).", "r²SCAN+rVV10 relaxations of the surfaces that products leave behind, in our DFT code, with other functionals' single points (107 atoms): 1,269 s on 16 vCPUs (Intel Xeon 6975P-C)."]}